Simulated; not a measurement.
{"formula": "CsLiReBr6", "space_group": "P-31c", "property": "band gap", "method": {"name": "HSE06, without phonons or spin–orbit coupling", "program": "dft", "known_error": "In our one test on a magnet of a 4d or 5d metal HSE06's gap was about 2 eV wider than the measured one, and in 44 magnetic insulators of 3d metals it missed by 0.7 eV on average."}, "notes": ["Whether the gap is direct is judged in the zone of the magnetic cell, which is twice as large as the crystal's primitive cell and folds its bands.", "Excitations within a partly filled d shell can absorb light far below this gap.", "Spin–orbit coupling, which is left out, may change this gap.", "The remaining notes are on the crystal's structure and ground state.", "The magnetic orders were compared without spin–orbit coupling, which is strong on Re, and can change which is lowest.", "r²SCAN+rVV10 can choose the wrong magnetic order, or give one to a crystal that really has none."], "caution": "The crystal's structure or ground state is in some doubt; see the notes after the results.", "values": {"band_gap_eV": 2.87, "gap_type": "direct", "least_direct_gap_eV": 2.87, "band_gap_with_spin_orbit_eV": null}, "structure": {"cell": {"a": 6.712, "c": 16.265}, "sites": [["Cs", "2b", 0, 0, 0], ["Li", "2c", "1/3", "2/3", 0.25], ["Re", "2d", "2/3", "1/3", 0.25], ["Br", "12i", 0.0192, 0.3696, 0.6604]], "relaxed_in": "r²SCAN+rVV10", "starting_structure": "a calculated one from the Alexandria database"}, "ground_state": {"method": "r²SCAN+rVV10", "program": "dft", "energy_above_hull_meV_per_atom": 80, "band_gap_eV": 1.89, "band_gap_with_spin_orbit_eV": 1.63, "magnetic_order": "antiferromagnetic"}, "notes_on_the_results": {"notes": ["HSE06 with spin–orbit coupling isn't set up here for magnets. The change that the coupling makes in r²SCAN+rVV10 would leave a gap of 2.61 eV, but what it does to this partly filled shell there needn't hold in HSE06.", "The remaining notes are on the crystal's structure and ground state.", "The ground state's band edges weren't searched for again with spin–orbit coupling, so its gap with that may be too wide."]}, "run_times": {"this_property": ["HSE06 single point with band energies (36 atoms, 4 k-points, bands at 8 k-points, spin-polarised): 3.7 min on 32 vCPUs (Intel Xeon)."]}}